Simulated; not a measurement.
{"formula": "InNbS2", "space_group": "P-6m2", "property": "phonon-limited electrical resistivity", "method": {"name": "Harmonic phonons and their coupling to the electrons by linear response in r²SCAN, without spin–orbit coupling, and then the Boltzmann equation, whose result our own script scales to the converged plasma energy", "program": "dft", "known_error": "In our tests it gave 0.35 to 1.6 times the measured resistivities of 37 compounds, and typically 0.85 times."}, "notes": ["The mesh of phonons stands for a supercell 13 Å wide. The electrons' smearing of 0.4 eV, with which the phonons were calculated, can hide a weak charge-density wave. For the sums over the Fermi surface, the phonons and their coupling were interpolated onto a much denser mesh.", "The resistivity that is given without an axis is the inverse of the conductivity's mean over directions, the mean free path is a mean too, and the plasma energy a root mean square.", "In our tests on 20 superconductors, λ in r²SCAN was typically 1.5 times the value inferred from experiment."], "caution": "Some of these results are doubtful; see the notes after them.", "structure": {"cell": {"a": 3.324, "c": 8.715}, "sites": [["In", "1a", 0, 0, 0], ["Nb", "1d", "1/3", "2/3", 0.5], ["S", "2g", 0, 0, 0.3212]], "relaxed_in": "r²SCAN", "starting_structure": "a calculated one from the Materials Project"}, "values": {"resistivity_300K_microohm_cm": 71, "resistivity_by_axis_300K_microohm_cm": {"a": 73, "c": 67}, "resistivity_rise_300K_percent_per_K": 0.36, "resistivity_77K_microohm_cm": 14, "resistivity_of_8nm_wire_along_best_of_three_axes_300K_microohm_cm": 83, "current_weighted_mean_free_path_300K_nm": 5.4, "drude_lifetime_300K_fs": 7.0, "electronic_thermal_conductivity_by_wiedemann_franz_300K_W_per_m_K": 10, "plasma_energy_eV": 3.1, "plasma_energy_by_axis_eV": {"a": 3.4, "c": 2.6}, "root_mean_square_fermi_speed_1e6_m_per_s": 0.43, "states_of_both_spins_at_fermi_level_per_eV_per_atom": 0.43, "electron_phonon_coupling_lambda": 0.7, "transport_electron_phonon_coupling": 0.83, "phonon_energy_below_which_half_of_the_transport_coupling_lies_meV": 7.7, "phonon_energy_below_which_half_of_the_resistivity_at_77K_lies_meV": 4.4}, "ground_state": {"method": "r²SCAN", "program": "dft", "energy_above_hull_meV_per_atom": 0, "magnetic_order": "none"}, "notes_on_the_results": {"notes": ["The density of states is averaged over much less than 0.1 eV, and a mean over that range differs from it.", "In μΩ cm, the resistivity is 1207 times the transport coupling, λ_tr, over the square of the plasma energy in eV, times 0.96 for how fully 300 K excites the phonons, and times 0.72 for the rest: the current favours the states that scatter least, and the bands change within kT of the Fermi level. The rise with temperature and the value at 77 K are by Ziman's formula, which at 77 K lay 10 to 80% above the full Boltzmann equation in our tests.", "The wire is a square one along c, the best of three directions at right angles, whose walls scatter every electron diffusely. Wires in other directions may differ: in our two tests on cubic metals, they gave up to 7% more in NiAl, and about twice as much in ReO₃.", "The mean free path isn't scaled to the converged plasma energy, and its convergence with the mesh for the Fermi surface wasn't checked. With an eighth of the points on the mesh for the Fermi surface, the resistivity comes out 3% higher, and changes by up to 7% along single directions, and the wire's differs by 9%. That is usually mostly the coarser mesh's own error, and no error bar. The density of states on the mesh for the Fermi surface is 5% above the converged one, so λ is probably about as much too high. The figure that is given for the states at the Fermi level is the converged one, and not the mesh's. The phonons' own mesh wasn't refined."]}, "run_times": {"this_property": ["r²SCAN single point (4 atoms, 147 k-points): 5 s on 4 vCPUs (AMD EPYC).", "r²SCAN relaxation (4 atoms, 605 k-points, 3 steps): 10 s on 4 vCPUs (AMD EPYC).", "r²SCAN relaxation (4 atoms, 3,200 k-points, 3 steps): 8 s on 16 vCPUs (AMD EPYC).", "r²SCAN DFPT electron–phonon coupling with its ground state, Boltzmann resistivity and Eliashberg equations (4 atoms, 864 k-points, 32-point q-mesh, 6,912-point fine k- and q-mesh): 26 min on 16 vCPUs (AMD EPYC).", "Together these used 7.0 vCPU-hours."]}}